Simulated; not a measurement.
{"reaction": "[SrF2]2 → 2 SrF2", "what": "Splitting the dimer of strontium difluoride, in the gas", "about": "Each species is calculated as one uncharged molecule in vacuum, in its lowest form found, whatever its form in a real solid, liquid or vapour. Molecules are chosen to fill series, and some have never been made.", "series": ["Splitting the dimer of MF2, in the gas", "Splitting the dimer of SrZ2, in the gas"], "method": {"program": "The DFT code, in Gaussian basis sets, with all electrons and scalar relativity (X2C).", "structures": "Shapes, conformers and spins were searched with the learned potential OrbMol-v2. The lowest few of each spin were then relaxed in PBE0-D3(BJ), which also gave the harmonic vibrations. That used x2c-TZVPPall on C and H, and the energies' basis on other atoms.", "energies": "Single points on those structures, each with a search for lower electronic states, in x2c-TZVPPall (quadruple zeta from K on) with added diffuse functions, and with no counterpoise correction. Open shells are unrestricted, and so is a singlet where that lowers it. Each species has the spin that is lowest in ωB97M-V, which is the main method. ωB97M(2) is a double hybrid.", "CCSD(T)": "On restricted Hartree–Fock orbitals, in x2c-TZVPPall, plus MP2's change on going to x2c-QZVPPall with added diffuse functions. Hf to Hg instead have cc-pwCVTZ-PP and cc-pwCVQZ-PP, with core potentials. The valence is correlated, with any shells just under it, and the rest is frozen. It isn't extrapolated to a complete basis.", "thermal_terms": "An ideal gas at 1 bar, of rigid rotors with PBE0-D3(BJ)'s unscaled harmonic vibrations. The entropy of modes under about 100 cm⁻¹ is damped by Grimme's formula. Only one conformer counts, so entropies and free energies of floppy molecules are rough. All the methods share these terms, and the spin–orbit shift.", "charges_and_bond_orders": "Intrinsic charges and spin populations come from the DFT code's own form of intrinsic atomic orbitals, and bond orders are Wiberg–Mayer indices in similar orbitals.", "spin_orbit_coupling": "Its shift is that of self-consistent two-component PBE0, in a triple-zeta basis with spin–orbit core potentials on heavy atoms. A light degenerate radical has its first-order lowering instead, and a free F, Cl or Br atom has its hydride's shift plus that lowering (an atom's from the DFT code's built-in PBE atom)."}, "check_against_measurements": "This reaction counts as unchecked, as the check had too few cases like it. On 20 measured enthalpies of splitting dimers (halides of Li, Na, K, Al, Ga, In, Sn and Fe, and Al2Me6), ωB97M-V is off by a mean of 5 kJ/mol (3.1%), and passes the marks that were set beforehand.", "check_of_the_search": "Of 139 random reactions that were searched again, with 2.5 times the effort and other random starts, 0 of 263 species and 2 of 32 saddles came out over 4 kJ/mol lower. The largest fall in a barrier was 41 kJ/mol (13%). The reaction enthalpies moved by a mean of 0.1 kJ/mol (0.04%). That leaves out 1 whose repeat hadn't ended.", "products_less_reactants": {"enthalpy_at_298_K_kJ_per_mol": {"ωB97M-V": 276.7, "PBE0-D3(BJ)": 262.5, "r²SCAN-D4": 274.4, "ωB97M(2)": 280.7, "CCSD(T)": 293.1}, "agreement": "The 5 values agree on its sign. They span 31 kJ/mol, or 11% of ωB97M-V's.", "its_parts_kJ_per_mol": {"ωB97M-V electronic energy": 281.9, "spin–orbit shift": -0.1, "PBE0-D3(BJ) zero-point energy": -5.2, "heating to 298 K": 0.1}, "PBE0-D3(BJ)_entropy_at_298_K_J_per_mol_K": 179, "ωB97M-V_Gibbs_energy_at_1_bar_kJ_per_mol": {"298 K": 223, "500 K": 187, "700 K": 152}, "D3(BJ)_dispersion's_part_of_PBE0's_value_kJ_per_mol": 5.8}, "ceilings_on_the_rate": {"method": "A rough ceiling, as no path was searched: the equilibrium constant, times the rate at which the two products would rejoin if every collision of hard spheres 5 Å across did so, and at most kT/h. A barrier to rejoining, a change of spin or the need to line up makes the real rate lower, perhaps by powers of ten. It's the forward rate alone, in the high-pressure limit, so a small molecule at a reactor's pressure can be far slower, and a surface far faster. The rates aren't checked against measurements, and an error of 10 kJ/mol changes one 8-fold at 300 °C. The methods share their entropies, whose error can be tenfold too, and isn't in the spread.", "200 °C": {"log10_of_the_rate_per_s": {"ωB97M-V": -11.8, "PBE0-D3(BJ)": -10.2, "r²SCAN-D4": -11.6, "ωB97M(2)": -12.3, "CCSD(T)": -13.6}, "spread_across_methods_in_powers_of_ten": 3.4, "in_ωB97M-V": {"set_by": "the products' parting", "ΔH_kJ_per_mol": 274, "log10_of_the_prefactor_of_exp(−ΔH/RT)_per_s": 18.4}}, "300 °C": {"log10_of_the_rate_per_s": {"ωB97M-V": -6.6, "PBE0-D3(BJ)": -5.3, "r²SCAN-D4": -6.3, "ωB97M(2)": -6.9, "CCSD(T)": -8.0}, "spread_across_methods_in_powers_of_ten": 2.8, "in_ωB97M-V": {"set_by": "the products' parting", "ΔH_kJ_per_mol": 272, "log10_of_the_prefactor_of_exp(−ΔH/RT)_per_s": 18.3}}, "400 °C": {"log10_of_the_rate_per_s": {"ωB97M-V": -2.9, "PBE0-D3(BJ)": -1.8, "r²SCAN-D4": -2.7, "ωB97M(2)": -3.2, "CCSD(T)": -4.2}, "spread_across_methods_in_powers_of_ten": 2.4, "in_ωB97M-V": {"set_by": "the products' parting", "ΔH_kJ_per_mol": 271, "log10_of_the_prefactor_of_exp(−ΔH/RT)_per_s": 18.1}}}, "species": [{"species": "[SrF2]2", "name": "strontium difluoride dimer", "formula": "F4Sr2", "spin": "singlet", "starts_relaxed": {"by the learned potential": 56, "by DFT, until clearly higher": 4}, "in_PBE0-D3(BJ)": {"bonds_to_the_centre": [{"ligand": "F", "count": 3, "binds": "bridging", "distances_Å": {"Sr–F": [2.207, 2.437]}, "sum_of_those_bonds'_orders": 0.28, "ligand's_intrinsic_charge_e": -0.94}, {"ligand": "F", "count": 1, "distances_Å": {"Sr–F": 2.14}, "bond_order": 0.24, "relaxed_force_constant_N_per_m": 186, "ligand's_intrinsic_charge_e": -0.97}], "angles_degrees": {"F–Sr–F": [73, 137]}, "distance_between_the_centres_Å": 3.23, "bond_order_between_the_centres": 0.0, "centre's_charge_e": {"intrinsic": 1.89, "Bader": 1.71}, "dipole_moment_D": 11.3, "highest_filled_level_eV": -7.93, "orbital_gap_eV": 6.2, "zero_point_energy_kJ_per_mol": 17.7, "entropy_at_298_K_J_per_mol_K": 393, "strongest_harmonic_infrared_bands_[cm⁻¹,km/mol]": [[173, 95], [292, 135], [371, 227], [435, 109], [457, 145]], "atoms_Å": "Sr 0.000 0.000 0.000; F 0.864 1.426 -1.778; F 0.008 -0.007 2.140; Sr -0.011 0.014 -3.230; F 0.787 -1.454 -1.787; F -1.669 0.053 -1.773"}}, {"species": "SrF2", "name": "strontium difluoride", "formula": "F2Sr", "spin": "singlet", "starts_relaxed": {"by the learned potential": 8, "by DFT, until clearly higher": 3}, "in_PBE0-D3(BJ)": {"bonds_to_the_centre": [{"ligand": "F", "count": 2, "distances_Å": {"Sr–F": 2.111}, "bond_order": 0.25, "relaxed_force_constant_N_per_m": 201, "ligand's_intrinsic_charge_e": -0.96}], "angles_degrees": {"F–Sr–F": [130]}, "centre's_charge_e": {"intrinsic": 1.93, "Bader": 1.69}, "dipole_moment_D": 5.97, "highest_filled_level_eV": -8.5, "orbital_gap_eV": 6.86, "zero_point_energy_kJ_per_mol": 6.3, "entropy_at_298_K_J_per_mol_K": 286, "strongest_harmonic_infrared_bands_[cm⁻¹,km/mol]": [[479, 280]], "atoms_Å": "Sr 0.000 0.000 0.000; F -1.977 -0.328 0.662; F 1.227 -1.159 -1.267"}}], "notes_on_the_results": {"remarks": ["The dimer is bridged by 3 F."]}, "run_times": ["search over shapes, conformers and spins, with the learned potential OrbMol-v2, 2 runs (3 to 6 atoms): 12 to 40 s each on 4 vCPUs (AMD EPYC).", "PBE0-D3(BJ) relaxations and vibrations, in the DFT code, 2 runs (3 to 6 atoms): 76 to 472 s each on 4 vCPUs (AMD EPYC).", "single points in four functionals, with PBE0's charges and bond orders, in the DFT code, 2 runs (3 to 6 atoms): 32 to 91 s each on 4 vCPUs (AMD EPYC).", "PBE0 single points without and with spin–orbit coupling, in the DFT code, 2 runs (3 to 6 atoms): 11 to 13 s each on 4 vCPUs (AMD EPYC).", "CCSD(T) in a triple-zeta basis, and MP2 in a quadruple-zeta one, in the DFT code (6 atoms): 157 s on 16 vCPUs (AMD EPYC).", "CCSD(T) in a triple-zeta basis, and MP2 in a quadruple-zeta one, in the DFT code (3 atoms): 17 s on 4 vCPUs (AMD EPYC)."]}